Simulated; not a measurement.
{"formula": "CaCu2S2", "space_group": "P-3m1", "property": "point defect", "of": {"defect": "Cu on Ca's site"}, "method": {"name": "HSE06 supercell at one k-point, with the atoms held where r²SCAN left them after a search in PBEsol, and corrected for its size", "program": "VASP 6.6.1, with our DFT code for the band gap and the permittivities, and pydefect 0.10.1 for the correction", "known_error": "This sort of defect wasn't checked systematically, but donors' levels deeper than 0.1 eV were 0.3 eV from measured ones on average, and anion vacancies' 0.5 eV."}, "notes": ["Charges from +1 to −3 were calculated, in a supercell of 60 atoms whose images lie 10.1 Å apart. There, at one mean-value k-point, away from Γ, VASP relaxed 21 defect structures with PBEsol, and then, with r²SCAN, the best at each charge that the defect held. A relaxation stops, often at its first step in the second functional, once it is predicted to gain under 4 meV more in the first or 8 meV in the second, and that gain is counted. One that runs out of steps may have up to 50 meV left. The size correction (after Kumagai and Oba) uses a static permittivity of 12.3 to 13.0 by axis.", "Where Cu has a partly filled d or f shell, its levels are less sure, since its structures and spins come from semilocal functionals, and a hybrid too can misplace such a shell.", "Only the nearest neighbours are listed, so longer bonds may be left out.", "The remaining notes are on the crystal's structure and ground state.", "r²SCAN puts Cu's and Ag's filled d levels too high, so such a compound's gap is typically 0.6 to 1.1 eV too narrow, and can close."], "caution": "Some of these results are doubtful; see the notes after them.", "values": {"host_band_gap_eV": 2.42, "stable_charges": [0, -1], "transition_levels": [{"charges": "0/-1", "above_valence_band_eV": 0.07, "below_conduction_band_eV": 2.35, "kind": "shallow acceptor"}]}, "structure": {"cell": {"a": 3.894, "c": 6.506}, "sites": [["Ca", "1a", 0, 0, 0], ["Cu", "2d", "1/3", "2/3", 0.3744], ["S", "2d", "1/3", "2/3", 0.7412]], "relaxed_in": "r²SCAN", "starting_structure": "a measured one from the Crystallography Open Database"}, "ground_state": {"method": "r²SCAN", "program": "our DFT code", "energy_above_hull_meV_per_atom": 17, "magnetic_order": "none"}, "notes_on_the_results": {"notes": ["VASP then ran HSE06 on two of the defect's structures and on the perfect cell, with the atoms held. Those are the states that were stable in r²SCAN or might become so, with any other spin that lay lowest in PBEsol but that neither of the two could hold, and the hybrid hasn't tested any other charge. The valence-band top is the perfect cell's highest level, moved by r²SCAN's step from its k-point to the true top, and the gap of 2.4 eV is HSE06's by our DFT code.", "As the Fermi level rises through the gap, the defect's charge goes from 0 to −1. (0/−1) is shallow: no deeper state of its hole was found, and a hydrogen-like model with a calculated band mass of 0.75 free-electron masses binds it by roughly 0.065 eV. No positive state was found to be stable in the gap.", "Counting from the valence-band top, the study from r²SCAN's energies, in the same gap, has (0/−1) shallow, about 0.065 eV from the valence-band top by a hydrogen-like model.", "At a charge of −1, it has 3 S at 2.29 Å and 3 Cu at 2.54 Å, where Ca had 6 S at 2.81 Å and 6 Cu at 3.31 Å (of which 3 Cu are now 4.54 to 4.57 Å away and 3 S are now 3.95 to 3.98 Å away), and lies 1.6 Å off the site.", "In HSE06 some of the charge is in a band at a charge of 0, so that state is left out.", "These further numbers aren't settled. A state at a charge of 0 isn't counted, since some of the charge is in a band. If it is counted, then by HSE06's own states, at 0 and −1, (0/−1) lies 0.15 eV above the valence-band top. The energy of so spread a hole depends on the cell. At its one k-point, the perfect crystal's highest filled level lies 0.14 eV below the valence-band top, and the hole gains up to 0.13 eV by exchange with itself.", "A shallow level's depth isn't the hybrid's own, since the model takes its mass and permittivity from the study in r²SCAN. HSE06 often makes so wide a gap too narrow, by a few tenths of an eV or, in the widest, by over 2 eV, so levels may lie further from one edge or both than is given, and one just inside the true gap may be missed.", "The remaining notes are on the crystal's structure and ground state.", "Only estimates put some other structures of this formula higher, so one may still be lower. They rest partly on a stored DFT result in our DFT code's r²SCAN+rVV10, shifted by a fit to the scale of our DFT code's r²SCAN, and partly on a structure that a learned potential relaxed, and DFT didn't."]}, "run_times": {"this_property": ["Our DFT code, r²SCAN single point (5 atoms, 144 k-points): 5 s on 4 vCPUs (AMD EPYC).", "Our DFT code, HSE06 single point with band energies (5 atoms, 144 k-points, bands at 2 k-points): 21 s on 16 vCPUs (AMD EPYC).", "Our DFT code, r²SCAN single point with band energies (5 atoms, 243 k-points, bands at 4 k-points): 5 s on 4 vCPUs (AMD EPYC).", "Our DFT code, r²SCAN DFPT Γ-point phonons, permittivity and Born charges with their ground state (5 atoms, 196 k-points, further k-points of its own for the field's response): 46 s on 4 vCPUs (AMD EPYC).", "pydefect, finite-size charge corrections, 22 runs: 2 to 3 s each on 4 vCPUs, summing to 53 s.", "Its runs, timed or not, include those on the perfect crystal, and the semilocal search for the defect's structures."]}}